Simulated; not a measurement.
{"formula": "TlC6OF5", "space_group": "P-1", "property": "spin–orbit splittings at the band edges", "method": {"name": "r²SCAN with spin–orbit coupling", "program": "dft", "known_error": "In our tests on 11 semiconductors with no atom heavier than tellurium, r²SCAN's split-off energies were typically 5% under the measured ones (in Carrier and Wei, arXiv:cond-mat/0403409), while its gaps are usually too narrow, and its spin splittings have had only one test against measurement (Sakano et al., arXiv:1205.3005)."}, "notes": ["The bands, and so the gap, were made self-consistent with spin–orbit coupling, with no atom moved.", "The crystal has an inversion, which with time reversal keeps every level twofold, so no band's spins are split.", "Coordinates of k are in the reciprocal axes of the conventional cell.", "The remaining notes are on the crystal's structure and ground state.", "The gap in r²SCAN+rVV10 is typically 20 to 30% too narrow, by our tests."], "values": {"r²SCAN_gap_without_the_coupling_eV": 2.8, "r²SCAN_gap_with_the_coupling_eV": 2.73, "valence_top_at": "zone-boundary point k = (0.5, 0, 0)", "conduction_bottom_at": "zone-boundary point k = (0, 0.5, −0.5)", "valence_spin_splitting_meV": 0, "valence_spin_splitting_coefficient_α_eV_Å": 0, "conduction_spin_splitting_meV": 0, "conduction_spin_splitting_coefficient_α_eV_Å": 0}, "structure": {"cell": {"a": 4.161, "b": 8.913, "c": 9.683, "alpha": 109.17, "beta": 102.21, "gamma": 88.6}, "sites": [["Tl", "2i", 0.1975, 0.344, 0.3215], ["C", "2i", 0.0097, 0.8825, 0.3057], ["C", "2i", 0.0241, 0.2258, 0.6232], ["C", "2i", 0.2023, 0.1278, 0.8288], ["C", "2i", 0.2679, 0.3501, 0.6801], ["C", "2i", 0.4462, 0.2485, 0.8895], ["C", "2i", 0.4768, 0.3555, 0.8164], ["O", "2i", 0.2927, 0.454, 0.6127], ["F", "2i", 0.1715, 0.0232, 0.8979], ["F", "2i", 0.1918, 0.7869, 0.5063], ["F", "2i", 0.252, 0.9959, 0.3648], ["F", "2i", 0.2789, 0.5309, 0.1214], ["F", "2i", 0.3446, 0.7394, 0.9811]], "relaxed_in": "r²SCAN+rVV10", "starting_structure": "a measured one from the Crystallography Open Database"}, "ground_state": {"method": "r²SCAN+rVV10", "program": "dft", "energy_above_hull_meV_per_atom": 357, "magnetic_order": "none"}, "notes_on_the_results": {"notes": ["Without the coupling, neither edge is a threefold level that lies clear of the other bands, so no split-off energy is given.", "The remaining notes are on the crystal's structure and ground state.", "Its volume ends 5% smaller than in the measured structure from which it began. The calculation leaves out thermal and zero-point expansion."]}, "run_times": {"this_property": ["r²SCAN single point, 2 runs (26 atoms): 7 s (36 k-points) and 14 s (128 k-points) on 16 vCPUs (AMD EPYC).", "r²SCAN single point with band energies, 3 runs (26 atoms, 36 k-points): from 9 s (bands at 30 k-points) to 22 s (bands at 128 k-points) on 16 vCPUs (AMD EPYC), summing to 42 s.", "r²SCAN+SOC single point with band energies (26 atoms, 36 k-points, with a search for the band edges over many further k-points): 24 s on 16 vCPUs (AMD EPYC).", "Together these used 23 vCPU-minutes."]}}